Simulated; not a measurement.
{"material": "amorphous C₆₈H₃₂ at 2.707 g/cm³", "family": "covalent amorphous films", "design": {"base": "C", "second": "H", "second_percent": 32, "third": null, "third_percent": 0, "fourth": null, "fourth_percent": 0, "packing": 99}, "nominal_atomic_percent": {"C": 68.0, "H": 32.0}, "method": "One cell of this glass, which learned potentials quenched from the melt and DFT then relaxed. One cell's values scatter about the glass's. Springs hindered gas molecules from forming while it was hot, and where there is Si they also hinder any O from bonding to C or H. The density is an input. So fast a quench leaves far more dangling bonds than a real film has, and the composition may really crystallise or unmix. VASP then calculated the cells in r²SCAN+rVV10 at one k-point, without spin. A cell counts as relaxed if no force is over 0.15 eV/Å. A learned potential proposes how the ions follow a strain or a field, and directions in which it slides are pinned. That can leave one cell's modulus a fifth too high. The moduli are Voigt's averages, an upper bound. Neighbours are counted within 0.4 Å of the sum of their covalent radii but not across four-membered rings, and their means are over the atoms other than hydrogen. The mean bond length averages each kind of bond's median, and leaves out bonds to hydrogen. The formation energy is from the elements' crystals and molecules, whose runs had their own cutoff and k-meshes, with no correction. The electrons' responses are plain r²SCAN's. The spectrum is of independent electrons on a finer mesh, with the empty bands raised by HSE06's shift. The index is at 633 nm, from ε∞ in a finite field, with that spectrum's dispersion. A defect's absorption can pull a cell's index below √ε∞.", "check_against_measurements": {"summary": "Against measurements on deposited films, at their measured densities, this method's mean error, and its root-mean-square error in a change, were: Young's modulus 15% high and 31% (9 cases, and 4 with no value); index 31% high and 76% (10 cases, and 7 with no value); dielectric constant κ 4% low and 23% (13 cases, and 1 with no value). Over amorphous materials of all sorts, they were 1% high and 2% for 50 bond lengths, and 1% high and 13% for 53 coordination numbers. The index did no better than predicting no change. No formation energy or thermal conductivity was compared.", "properties": {"Young's modulus": {"bar": "missed, with an error in a change of 31%, against a bar of 22% and 143% for predicting no change", "least_change_taken_as_resolved": "37%"}, "dielectric constant κ": {"bar": "missed, with an error in a change of 23%, against a bar of 15% and 40% for predicting no change", "least_change_taken_as_resolved": "27%"}, "mean bond length": {"bar": "missed, with an error in a change of 2.7% among films, against a bar of 2% and 22% for predicting no change", "least_change_taken_as_resolved": "4%"}, "mean coordination number": {"bar": "missed, with an error in a change of 13% (15% among films), against a bar of 10% and 69% for predicting no change", "least_change_taken_as_resolved": "17%"}}, "failed": {"refractive index": "an error in a change of 76%, against a bar of 3.5% and 18% for predicting no change"}}, "atoms_in_the_cell": {"C": 89, "H": 42}, "density_g_per_cm3": 2.707, "youngs_modulus_gpa": 538.635, "mean_coordination": 3.82, "mean_bond_length_angstrom": 1.511, "formation_energy_ev_per_atom": 0.292, "pressure_gpa": 24.025, "bulk_modulus_gpa": 306.575, "shear_modulus_gpa": 223.097, "electronic_dielectric_constant": 5.904, "hse06_gap_between_levels_at_gamma_ev": 1.14, "failures": [], "structure_from_the_learned_potential": {"cubic_cell_side_angstrom": 8.801, "positions_angstrom": {"C": [[2.112, 5.165, 2.566], [0.582, 3.14, 2.878], [0.64, 5.771, 4.385], [3.19, 4.328, 1.836], [5.955, 6.962, 0.111], [6.623, 3.598, 3.242], [1.312, 5.523, 7.256], [4.198, 8.414, 7.147], [8.595, 5.156, 5.398], [0.894, 4.461, 2.109], [5.822, 4.176, 8.412], [6.376, 4.534, 6.153], [0.61, 7.046, 2.321], [4.641, 7.01, 6.821], [7.57, 3.544, 1.201], [8.502, 7.346, 1.273], [2.845, 3.771, 6.289], [5.149, 2.257, 1.6], [2.097, 3.858, 8.634], [6.241, 2.763, 4.356], [7.479, 2.695, 5.315], [8.633, 3.248, 0.28], [0.035, 3.657, 5.369], [7.353, 8.224, 1.658], [4.876, 3.136, 4.89], [2.489, 6.374, 5.037], [0.499, 8.181, 6.769], [6.356, 4.069, 0.975], [2.018, 6.635, 2.053], [0.569, 3.221, 6.738], [4.368, 4.043, 8.163], [5.529, 3.638, 2.135], [8.765, 6.863, 0.01], [3.235, 0.081, 2.498], [4.313, 4.291, 2.742], [2.837, 0.012, 5.019], [5.981, 6.633, 7.454], [1.126, 1.971, 2.07], [1.712, 4.067, 7.186], [4.63, 6.641, 0.726], [2.441, 1.381, 7.005], [0.09, 6.754, 3.588], [2.844, 0.003, 6.526], [0.534, 0.786, 8.79], [2.028, 5.231, 4.173], [2.44, 3.852, 4.701], [4.453, 2.595, 7.865], [8.75, 5.725, 6.809], [0.872, 1.654, 4.994], [3.458, 6.052, 8.791], [4.239, 1.956, 5.471], [3.971, 4.639, 6.799], [4.428, 0.397, 3.422], [1.905, 7.805, 7.015], [5.979, 2.716, 7.697], [7.876, 4.957, 7.706], [7.023, 7.368, 6.663], [5.655, 8.658, 3.55], [2.868, 7.47, 4.392], [7.155, 5.325, 5.104], [1.82, 0.764, 2.76], [3.933, 0.921, 4.681], [6.915, 6.815, 5.209], [7.819, 3.034, 2.549], [4.989, 4.423, 5.708], [1.053, 3.074, 4.4], [0.583, 1.984, 0.807], [7.636, 7.426, 4.012], [2.217, 6.524, 0.589], [0.223, 0.778, 7.315], [3.337, 4.551, 0.316], [6.386, 8.344, 0.521], [8.199, 3.48, 7.601], [3.484, 2.349, 6.666], [1.056, 1.759, 6.53], [0.93, 4.349, 0.593], [3.591, 6.06, 7.219], [6.618, 7.727, 2.892], [6.442, 5.169, 7.452], [1.086, 5.884, 8.759], [1.573, 0.566, 4.285], [3.031, 7.437, 2.911], [8.179, 1.445, 4.904], [6.957, 3.117, 6.649], [4.265, 1.908, 0.398], [2.287, 6.428, 6.563], [8.385, 7.134, 7.295], [3.771, 3.434, 3.876], [6.799, 4.998, 3.682]], "H": [[4.442, 0.867, 0.238], [4.646, 1.774, 2.41], [7.828, 0.616, 5.484], [6.652, 6.285, 0.593], [3.984, 8.434, 8.207], [6.042, 0.138, 4.518], [6.772, 8.427, 6.637], [2.772, 3.323, 1.872], [6.1, 6.835, 2.573], [6.142, 1.769, 3.971], [7.954, 8.412, 4.27], [7.625, 1.966, 2.464], [7.97, 1.017, 7.229], [0.91, 8.518, 4.299], [7.936, 1.234, 3.875], [7.766, 0.397, 1.937], [4.271, 7.572, 1.11], [5.543, 0.079, 0.902], [4.681, 6.955, 5.746], [1.363, 0.142, 0.262], [6.462, 1.997, 8.349], [3.244, 1.96, 0.736], [6.782, 0.121, 8.495], [3.978, 6.937, 2.774], [0.338, 8.156, 5.706], [6.082, 1.723, 1.497], [4.486, 5.287, 3.122], [4.787, 5.227, 5.003], [0.023, 5.068, 2.264], [4.981, 0.337, 6.948], [3.466, 2.524, 3.392], [1.206, 8.76, 2.328], [7.469, 5.472, 2.988], [2.401, 1.298, 8.076], [2.049, 7.75, 8.114], [5.882, 6.973, 4.944], [8.489, 0.277, 0.38], [4.826, 6.01, 1.575], [3.456, 0.141, 1.448], [5.882, 5.527, 3.531], [2.245, 2.821, 0.02], [7.999, 5.305, 8.713]]}}, "structure_relaxed_by_dft": {"cubic_cell_side_angstrom": 8.801, "positions_angstrom": {"C": [[2.106, 5.176, 2.551], [0.59, 3.133, 2.875], [0.631, 5.776, 4.394], [3.187, 4.337, 1.833], [5.966, 6.973, 0.126], [6.622, 3.607, 3.243], [1.316, 5.511, 7.256], [4.203, 8.421, 7.156], [8.584, 5.152, 5.403], [0.886, 4.456, 2.11], [5.822, 4.164, 8.411], [6.372, 4.532, 6.159], [0.61, 7.065, 2.346], [4.647, 7.015, 6.842], [7.567, 3.555, 1.202], [8.515, 7.346, 1.293], [2.846, 3.761, 6.287], [5.146, 2.255, 1.617], [2.095, 3.846, 8.636], [6.247, 2.771, 4.357], [7.478, 2.693, 5.315], [8.622, 3.232, 0.277], [0.027, 3.654, 5.363], [7.367, 8.241, 1.668], [4.873, 3.142, 4.889], [2.534, 6.362, 5.034], [0.506, 8.175, 6.758], [6.355, 4.089, 0.982], [2.006, 6.649, 2.055], [0.569, 3.213, 6.731], [4.364, 4.031, 8.164], [5.526, 3.642, 2.147], [8.79, 6.881, 0.019], [3.238, 0.091, 2.487], [4.309, 4.307, 2.75], [2.854, 0.012, 5.007], [5.987, 6.642, 7.464], [1.131, 1.977, 2.061], [1.712, 4.057, 7.185], [4.63, 6.65, 0.728], [2.438, 1.372, 6.998], [0.097, 6.774, 3.621], [2.855, 0.004, 6.51], [0.526, 0.785, 8.781], [2.023, 5.24, 4.175], [2.431, 3.847, 4.698], [4.446, 2.584, 7.868], [8.75, 5.719, 6.81], [0.867, 1.639, 4.984], [3.455, 6.047, 8.791], [4.243, 1.951, 5.472], [3.972, 4.634, 6.806], [4.44, 0.411, 3.404], [1.916, 7.805, 7.001], [5.984, 2.711, 7.717], [7.877, 4.956, 7.718], [7.028, 7.372, 6.667], [5.661, 8.657, 3.541], [2.918, 7.458, 4.391], [7.146, 5.327, 5.109], [1.832, 0.77, 2.744], [3.955, 0.917, 4.679], [6.905, 6.815, 5.215], [7.818, 3.038, 2.548], [4.982, 4.424, 5.713], [1.05, 3.067, 4.396], [0.58, 1.988, 0.799], [7.623, 7.424, 4.016], [2.196, 6.509, 0.599], [0.218, 0.768, 7.302], [3.335, 4.555, 0.312], [6.402, 8.357, 0.528], [8.194, 3.472, 7.601], [3.482, 2.342, 6.662], [1.051, 1.751, 6.521], [0.918, 4.347, 0.588], [3.596, 6.061, 7.231], [6.624, 7.727, 2.886], [6.441, 5.173, 7.46], [1.073, 5.843, 8.764], [1.586, 0.552, 4.27], [3.042, 7.442, 2.9], [8.173, 1.437, 4.897], [6.958, 3.111, 6.656], [4.264, 1.901, 0.407], [2.297, 6.422, 6.565], [8.394, 7.13, 7.286], [3.769, 3.44, 3.878], [6.79, 5.01, 3.684]], "H": [[4.446, 0.858, 0.253], [4.646, 1.759, 2.426], [7.822, 0.607, 5.481], [6.661, 6.293, 0.609], [3.98, 8.447, 8.217], [6.047, 0.135, 4.513], [6.773, 8.434, 6.643], [2.782, 3.324, 1.875], [6.112, 6.837, 2.551], [6.142, 1.776, 3.972], [7.931, 8.408, 4.283], [7.621, 1.97, 2.461], [7.96, 1.0, 7.209], [0.935, 8.485, 4.258], [7.914, 1.23, 3.868], [7.783, 0.414, 1.948], [4.273, 7.582, 1.113], [5.558, 0.101, 0.903], [4.68, 6.955, 5.767], [1.343, 0.133, 0.252], [6.472, 1.989, 8.364], [3.24, 1.95, 0.749], [6.802, 0.125, 8.495], [3.986, 6.952, 2.736], [0.336, 8.16, 5.694], [6.079, 1.709, 1.525], [4.477, 5.309, 3.119], [4.777, 5.235, 5.014], [0.012, 5.054, 2.286], [4.989, 0.344, 6.957], [3.479, 2.531, 3.376], [1.216, 8.766, 2.313], [7.458, 5.487, 2.992], [2.402, 1.278, 8.071], [2.06, 7.791, 8.086], [5.872, 6.988, 4.947], [8.456, 0.315, 0.372], [4.822, 6.009, 1.57], [3.458, 0.141, 1.434], [5.865, 5.525, 3.547], [2.254, 2.81, 0.019], [8.003, 5.281, 8.731]]}}, "run_times": ["melt and quenches on learned NEPs in LAMMPS, and an anneal on PET-MAD-S 1.6, 6 runs (131 to 132 atoms): 5,008 to 8,977 s each on 4 vCPUs (AMD EPYC, Intel Xeon).", "r²SCAN+rVV10 relaxation in VASP, 5 runs (131 atoms): 333 to 1,880 s each on 16 vCPUs (AMD EPYC, Intel Xeon).", "r²SCAN response to a field in VASP, with no result, 2 runs: 179 to 493 s each on 16 vCPUs (AMD EPYC, Intel Xeon).", "r²SCAN+rVV10 elastic constants in VASP, 4 runs (131 atoms): 467 to 3,238 s each on 16 vCPUs (AMD EPYC, Intel Xeon).", "HSE06 levels in VASP, 4 runs (131 atoms): 51 to 406 s each on 16 vCPUs (AMD EPYC, Intel Xeon).", "r²SCAN optical spectrum in VASP, 4 runs (131 atoms): 209 to 1,158 s each on 16 vCPUs (AMD EPYC, Intel Xeon).", "r²SCAN response to a field in VASP, 2 runs (131 atoms): 570 to 718 s each on 16 vCPUs (AMD EPYC, Intel Xeon).", "r²SCAN+rVV10 force constants in VASP, with no result: 475 s on 16 vCPUs (AMD EPYC).", "r²SCAN+rVV10 elastic constants in VASP, with no result: 728 s on 16 vCPUs (AMD EPYC).", "r²SCAN+rVV10 force constants in VASP (131 atoms): 449 s on 16 vCPUs (Intel Xeon)."]}